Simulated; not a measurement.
{"formula": "C3H6MnN4O4", "space_group": "Pca2_1", "property": "electric field gradients and quadrupole couplings", "method": {"name": "r²SCAN+rVV10", "program": "dft", "known_error": "In our tests on 74 crystals, none a known magnet or with a U, 83 quadrupole couplings lay typically 10% from the measured ones, but small ones can be far off, and in four salts with nearly degenerate d orbitals Fe's Mössbauer splittings were mostly 1.6 to 3 times too large."}, "notes": ["The gradients are for atoms at rest. Vzz is the tensor's principal value of largest size. A coupling is the size of eQVzz/h, for the isotope's tabulated quadrupole moment Q (Stone, IAEA, INDC(NDS)-0833, 2021). A site's number counts its element's sites in the structure's order.", "The gradients are those of the magnetic state, whose order, uneven filling of the orbitals or slight distortion can give a site a gradient or an asymmetry that the structure's symmetry forbids. Where it makes a site's atoms differ, the largest is given. An NQR line leaves out the hyperfine field of that order, which would split it.", "Our tests had no ²H, and no ¹⁴N in a molecule. Where water or a CH₃, NH₃ or NH₄ group turns, a measured coupling is an average, and can be far smaller.", "The remaining notes are on the crystal's structure and ground state.", "Without a U, the gap in r²SCAN+rVV10 of a compound with moments on an open d shell can be several times too narrow.", "r²SCAN+rVV10 can choose the wrong magnetic order, or give one to a crystal that really has none."], "caution": "Some of these results are doubtful; see the notes after them.", "values": {"sites": {"Mn": {"Vzz_1e21_V_per_m2": 1.21, "asymmetry": 0.87, "Vzz_axis": "at 61° to its shortest bond (to O)", "isotope": "55Mn", "quadrupole_coupling_size_MHz": 9.66, "highest_NQR_line_MHz": 2.61}, "C1": {"Vzz_1e21_V_per_m2": 3.87, "asymmetry": 0.31}, "C2": {"Vzz_1e21_V_per_m2": -1.55, "asymmetry": 0.99}, "C3": {"Vzz_1e21_V_per_m2": -1.16, "asymmetry": 0.85}, "O1": {"Vzz_1e21_V_per_m2": -13.8, "asymmetry": 0.72, "isotope": "17O", "quadrupole_coupling_size_MHz": 8.55, "highest_NQR_line_MHz": 2.37}, "O2": {"Vzz_1e21_V_per_m2": -11.2, "asymmetry": 0.75, "isotope": "17O", "quadrupole_coupling_size_MHz": 6.96, "highest_NQR_line_MHz": 1.92}, "O3": {"Vzz_1e21_V_per_m2": -14.2, "asymmetry": 0.7, "isotope": "17O", "quadrupole_coupling_size_MHz": 8.79, "highest_NQR_line_MHz": 2.44}, "O4": {"Vzz_1e21_V_per_m2": -13.8, "asymmetry": 0.57, "isotope": "17O", "quadrupole_coupling_size_MHz": 8.57, "highest_NQR_line_MHz": 2.43}, "N1": {"Vzz_1e21_V_per_m2": -6.83, "asymmetry": 0.75, "isotope": "14N", "quadrupole_coupling_size_MHz": 3.38, "highest_NQR_line_MHz": 3.16}, "N2": {"Vzz_1e21_V_per_m2": -7.67, "asymmetry": 0.58, "isotope": "14N", "quadrupole_coupling_size_MHz": 3.79, "highest_NQR_line_MHz": 3.4}, "N3": {"Vzz_1e21_V_per_m2": -8.17, "asymmetry": 0.67, "isotope": "14N", "quadrupole_coupling_size_MHz": 4.04, "highest_NQR_line_MHz": 3.7}, "N4": {"Vzz_1e21_V_per_m2": -7.2, "asymmetry": 0.82, "isotope": "14N", "quadrupole_coupling_size_MHz": 3.56, "highest_NQR_line_MHz": 3.4}, "H1": {"Vzz_1e21_V_per_m2": 2.8, "asymmetry": 0.15, "isotope": "2H", "quadrupole_coupling_size_MHz": 0.194, "highest_NQR_line_MHz": 0.153}, "H2": {"Vzz_1e21_V_per_m2": 3.58, "asymmetry": 0.13, "isotope": "2H", "quadrupole_coupling_size_MHz": 0.247, "highest_NQR_line_MHz": 0.193}, "H3": {"Vzz_1e21_V_per_m2": 3.27, "asymmetry": 0.14, "isotope": "2H", "quadrupole_coupling_size_MHz": 0.226, "highest_NQR_line_MHz": 0.177}, "H4": {"Vzz_1e21_V_per_m2": 4.04, "asymmetry": 0.11, "isotope": "2H", "quadrupole_coupling_size_MHz": 0.279, "highest_NQR_line_MHz": 0.217}, "H5": {"Vzz_1e21_V_per_m2": 2.7, "asymmetry": 0.05, "isotope": "2H", "quadrupole_coupling_size_MHz": 0.186, "highest_NQR_line_MHz": 0.142}, "H6": {"Vzz_1e21_V_per_m2": 2.68, "asymmetry": 0.02, "isotope": "2H", "quadrupole_coupling_size_MHz": 0.185, "highest_NQR_line_MHz": 0.14}}}, "structure": {"cell": {"a": 9.741, "b": 8.371, "c": 8.108}, "sites": [["Mn", "4a", 0.0617, 0.2474, 0], ["C", "4a", 0.1849, 0.9913, 0.4661], ["C", "4a", 0.2477, 0.7021, 0.423], ["C", "4a", 0.2496, 0.8667, 0.855], ["O", "4a", 0.0442, 0.2464, 0.7287], ["O", "4a", 0.0657, 0.9675, 0.5217], ["O", "4a", 0.0718, 0.2669, 0.2626], ["O", "4a", 0.2506, 0.1179, 0.4949], ["N", "4a", 0.1413, 0.632, 0.4984], ["N", "4a", 0.1465, 0.6021, 0.9146], ["N", "4a", 0.1836, 0.4852, 0.5371], ["N", "4a", 0.1899, 0.468, 0.986], ["H", "4a", 0.0018, 0.3299, 0.3241], ["H", "4a", 0.0546, 0.1497, 0.6622], ["H", "4a", 0.0903, 0.3306, 0.6645], ["H", "4a", 0.1486, 0.2498, 0.3362], ["H", "4a", 0.1442, 0.8998, 0.8265], ["H", "4a", 0.1907, 0.8682, 0.2403]], "relaxed_in": "r²SCAN+rVV10", "starting_structure": "a measured one from the Crystallography Open Database"}, "ground_state": {"method": "r²SCAN+rVV10", "program": "dft", "energy_above_hull_meV_per_atom": 175, "magnetic_order": "antiferromagnetic"}, "notes_on_the_results": {"notes": ["By Löwdin's projections, Mn's d orbitals hold 5.22 electrons, and dxy + dx²−y² − (dxz + dyz)/2 − dz² is +0.01, with z along the axis of Vzz. These counts move charge from anions to cations, so they compare only between sites with like neighbours, and to about 0.03 electron. A positive imbalance makes Vzz more positive, but uneven p orbitals, which aren't counted, often outweigh it.", "Where the asymmetry is near 1, Vzz's sign and axis say little.", "The remaining notes are on the crystal's structure and ground state.", "In rougher runs, whose k-points may differ, another magnetic order lies only 2.5 meV per Mn above the one that is given, and has a gap in r²SCAN+rVV10 that is about 0.3 eV narrower."]}, "run_times": {"this_property": ["r²SCAN+rVV10 single point with electric field gradients (72 atoms, 72 k-points, spin-polarised): 3.2 min on 16 vCPUs (AMD EPYC).", "r²SCAN+rVV10 single point (72 atoms, 72 k-points, spin-polarised): 4.0 min on 16 vCPUs (AMD EPYC).", "Together these used 1.9 vCPU-hours."]}}